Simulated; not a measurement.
{"formula": "YPO4", "space_group": "P6_222", "property": "electric field gradients and quadrupole couplings", "method": {"name": "r²SCAN", "program": "dft", "known_error": "In our tests on 74 crystals, 83 quadrupole couplings of various elements lay typically 10% from the measured ones, and within 25% four times in five, though small ones can be far off."}, "notes": ["The gradients are for atoms at rest. Vzz is the tensor's principal value of largest size. A coupling is the size of eQVzz/h, for the isotope's tabulated quadrupole moment Q (Stone, IAEA, INDC(NDS)-0833, 2021).", "The remaining notes are on the crystal's structure and ground state.", "The gap in r²SCAN is typically 20 to 30% too narrow, by our tests."], "structure": {"cell": {"a": 6.873, "c": 6.25}, "sites": [["Y", "3c", 0.5, 0, 0], ["P", "3d", 0.5, 0, 0.5], ["O", "12k", 0.1404, 0.4436, 0.3183]], "relaxed_in": "r²SCAN", "starting_structure": "a calculated one from the Alexandria database"}, "values": {"sites": {"Y": {"Vzz_1e21_V_per_m2": -10.0, "asymmetry": 0.37}, "P": {"Vzz_1e21_V_per_m2": -0.55, "asymmetry": 0.53}, "O": {"Vzz_1e21_V_per_m2": 7.39, "asymmetry": 0.36, "Vzz_axis": "towards a neighbouring P", "isotope": "17O", "quadrupole_coupling_size_MHz": 4.57, "highest_NQR_line_MHz": 1.34}}}, "ground_state": {"method": "r²SCAN", "program": "dft", "energy_above_hull_meV_per_atom": 50, "magnetic_order": "none"}, "notes_on_the_results": {"notes": ["By Löwdin's projections, O's p orbital along the axis of Vzz holds 1.57 electrons, and the two across it 1.76 each on average. These counts move charge from anions to cations, so they compare only between sites with like neighbours, and to about 0.03 electron. In our tests an imbalance of under 0.2 electron followed the gradient poorly.", "The remaining notes are on the crystal's structure and ground state.", "The crystal lies 50 meV per atom above another structure of this formula, a measured one (COD 1530427) in space group I4_1/amd."]}, "run_times": {"this_property": ["r²SCAN single point with electric field gradients (18 atoms, 6×6×6 k-mesh): 21 s on 4 vCPUs (Intel Xeon).", "r²SCAN single point (18 atoms, 6×6×6 k-mesh): 29 s on 4 vCPUs (Intel Xeon).", "Together these used 3.3 vCPU-minutes."]}}